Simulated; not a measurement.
{"formula": "La2Rh2Sn3", "space_group": "C2/m", "property": "Mössbauer parameters", "of": {"nucleus": "119Sn"}, "method": {"name": "r²SCAN", "program": "dft", "known_error": "In our tests its isomer shifts missed 27 measured ones by 0.12 mm/s on average, and its splittings were typically a quarter off, and too large for tin(II)."}, "notes": ["The parameters are for atoms at rest. Velocities are for the γ ray of 23.87 keV. The splitting has the sign of eQVzz, for the excited level's tabulated quadrupole moment Q of −132 mb (Stone, IAEA, INDC(NDS)-0833, 2021). A site's number counts its element's sites in the structure's order.", "The isomer shift is against CaSnO₃ or SnO₂, from the density at the nucleus by a straight line that is fitted to the measured shifts of 27 sites. How well it ranks similar crystals hasn't been tested.", "Spin–orbit coupling is left out, which can move the gradients at and beside Sn. In our tests it moved some heavy elements' by next to nothing, and Bi's in Bi₂Se₃ by over half."], "values": {"sites": {"Sn1": {"isomer_shift_mm_per_s": 1.65, "quadrupole_splitting_mm_per_s": -1.67, "Vzz_1e21_V_per_m2": 20.1, "asymmetry": 0.08, "Vzz_axis": "towards a neighbouring Sn"}, "Sn2": {"isomer_shift_mm_per_s": 1.94, "quadrupole_splitting_mm_per_s": -1.16, "Vzz_1e21_V_per_m2": 14.0, "asymmetry": 0.0, "Vzz_axis": "along a"}}, "mean_isomer_shift_mm_per_s": 1.84}, "structure": {"cell": {"a": 10.875, "b": 4.46, "c": 7.485, "beta": 115}, "sites": [["La", "4i", 0.354, 0, 0.2105], ["Rh", "4i", 0.3637, 0, 0.7819], ["Sn", "2a", 0, 0, 0], ["Sn", "4i", 0.1302, 0, 0.4465]], "relaxed_in": "r²SCAN", "starting_structure": "a calculated one from the Alexandria database"}, "ground_state": {"method": "r²SCAN", "program": "dft", "energy_above_hull_meV_per_atom": 105, "magnetic_order": "none"}, "notes_on_the_results": {"notes": ["By Löwdin's projections, Sn1's valence shell holds 1.31 s and 2.88 p electrons, of which the p orbital along the axis of Vzz holds 0.78 electrons, and the two across it 1.05 each on average; Sn2's valence shell holds 1.38 s and 2.68 p electrons, of which the p orbital along the axis of Vzz holds 0.80 electrons, and the two across it 0.94 each on average. These counts move charge from anions to cations, so they compare only between sites with like neighbours, and to about 0.03 electron. In our tests such counts followed large changes of a gradient, but not always those of about 10%. In a few test crystals an s electron was worth about +3.6 mm/s of shift, and a p electron −0.4."]}, "run_times": {"this_property": ["r²SCAN single point with electric field gradients, 2 runs (7 atoms): 17 s (1,176 k-points) and 32 s (2,673 k-points) on 16 vCPUs (AMD EPYC).", "r²SCAN single point (7 atoms, 525 k-points): 31 s on 4 vCPUs (AMD EPYC).", "Together these used 15 vCPU-minutes."]}}